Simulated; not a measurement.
{"formula": "BaRu2Si2", "space_group": "Fddd", "property": "orbital make-up of the electronic states", "method": {"name": "r²SCAN, with Löwdin's projections of the states", "program": "our DFT code", "known_error": "In our tests on 61 crystals, our DFT code and VASP agreed within 0.05 eV on a centre and 1 point on a share nine times in ten, but another choice of orbitals often changes a share by 10 to 60% of itself, and typically moves a centre by 0.1 eV, or by 0.3 for an early metal's d and 0.7 for a metal's p."}, "notes": ["Our DFT code projects the states on free atoms' orbitals, made orthogonal by Löwdin's method, and our own script averages over energy, so counts and shares are approximate.", "A shell's centre is the mean energy of the middle 80% of its filled states, over all its element's atoms, and its marks are the means around their 10% and 90% points. Its count includes its share of the bonds, so a formally empty shell has one too.", "Energies are from the Fermi level, and states are counted down to −12 eV, or −17 for Ba 5p and Si 3p. A shell may have gaps between its marks, so its centre is a mean and needn't be a level. Weight in a distant band can pull a mark far out, and the centre too.", "Densities of states are of both spins, and are converged to about 5%, except beside narrow peaks and in dips. Those at the Fermi level are averaged over about 0.1 eV, so beside a steep edge they take in its tail.", "The rest of the states lies in shells that aren't named, such as most elements' outer s, or in no orbital, as between the atoms. Most metals' empty p shells aren't projected on, so their neighbours' counts and shares take in part of that weight.", "The empty d shell of Ba is projected on for the shares, and not for the counts.", "The d shell of Ba is wide enough to take in part of the neighbours' states, so its weight at the Fermi level can be too high.", "These states are calculated without spin–orbit coupling, which would split Ba 5p."], "structure": {"origin_choice": 2, "cell": {"a": 6.472, "b": 10.394, "c": 12.094}, "sites": [["Ba", "8a", 0.125, 0.125, 0.125], ["Ru", "16g", 0.125, 0.125, 0.4988], ["Si", "16f", 0.125, 0.4511, 0.125]], "relaxed_in": "r²SCAN", "starting_structure": "a calculated one from the Alexandria database"}, "values": {"filled_shells": {"Ba 5p": {"electrons_per_atom": 6.0, "centre_eV": -13.17, "lower_mark_eV": -13.4, "upper_mark_eV": -12.1}, "Ru 4d": {"electrons_per_atom": 7.7, "centre_eV": -2.32, "lower_mark_eV": -4.7, "upper_mark_eV": -0.9}, "Si 3p": {"electrons_per_atom": 2.8, "centre_eV": -3.06, "lower_mark_eV": -5.0, "upper_mark_eV": -1.1}}, "states_at_the_fermi_level_per_eV_per_atom": 0.24, "mean_states_per_eV_per_atom_in_ranges_from_the_fermi_level": {"−1.5 to 0 eV": 0.84, "−0.3 to 0 eV": 0.29, "0 to 0.3 eV": 0.2, "0 to 1.5 eV": 0.4}, "shares_at_the_fermi_level_percent": {"Ru 4d": 51, "Si 3p": 25, "Ba 5d": 13, "the rest": 10}, "states_at_the_fermi_level_per_eV_per_atom_of_its_element": {"Ba 5d": 0.16, "Ru 4d": 0.31, "Si 3p": 0.15}}, "ground_state": {"method": "r²SCAN", "program": "our DFT code", "energy_above_hull_meV_per_atom": 0, "magnetic_order": "none"}, "notes_on_the_results": {"notes": ["Within 1.5 eV of the Fermi level the density of states, per eV and atom and averaged over about 0.1 eV, is highest (1.73) at −1.25 eV. It stays above half of that from −1.93 to −0.83 eV, which reaches beyond those 1.5 eV. Within 1.5 eV of the Fermi level it is lowest (0.18) at +0.15 eV."]}, "run_times": {"this_property": ["Our DFT code, r²SCAN single point with density of states, 2 runs (10 atoms, 7×7×7 k-mesh, 13×13×13 k-mesh for the density of states): 32 to 34 s each on 16 vCPUs (AMD EPYC).", "Of these, the runs added for the analysis of the shells (methods run: r²SCAN) used 8.5 vCPU-minutes.", "Of these, the runs added for the analysis of the Fermi level (methods run: r²SCAN) used 9.1 vCPU-minutes.", "A calculation may also rest on runs that weren't added for it."]}}